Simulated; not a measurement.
{"formula": "CoNi15Ge4", "space_group": "P4/mmm", "property": "orbital make-up of the electronic states", "method": {"name": "r²SCAN, with Löwdin's projections of the states", "program": "our DFT code", "known_error": "In our tests on 61 crystals, our DFT code and VASP agreed within 0.05 eV on a centre and 1 point on a share nine times in ten, but another choice of orbitals often changes a share by 10 to 60% of itself, and typically moves a centre by 0.1 eV, or by 0.3 for an early metal's d and 0.7 for a metal's p."}, "notes": ["Our DFT code projects the states on free atoms' orbitals, made orthogonal by Löwdin's method, and our own script averages over energy, so counts and shares are approximate.", "A shell's centre is the mean energy of the middle 80% of its filled states, over all its element's atoms, and its marks are the means around their 10% and 90% points. Its count includes its share of the bonds, so a formally empty shell has one too.", "Energies are from the Fermi level, and states are counted down to −12 eV, or −17 for Ge 4s and Ge 4p. A shell may have gaps between its marks, so its centre is a mean and needn't be a level. Weight in a distant band can pull a mark far out, and the centre too.", "Densities of states are of both spins, and are converged to about 5%, except beside narrow peaks and in dips. Those at the Fermi level are averaged over about 0.1 eV, so beside a steep edge they take in its tail.", "The rest of the states lies in shells that aren't named, such as most elements' outer s, or in no orbital, as between the atoms. Most metals' empty p shells aren't projected on, so their neighbours' counts and shares take in part of that weight.", "The remaining notes are on the crystal's structure and ground state.", "r²SCAN puts the magnetic metals Cr, Fe and Co too low in energy beside many of their compounds, so one that has been made can seem unstable, most of all where that element is among its competing phases.", "r²SCAN can give a metal moments that are too large, or that the real one lacks, and can choose the wrong order."], "caution": "The crystal's structure or ground state is in some doubt; see the notes after the results.", "structure": {"cell": {"a": 3.526, "c": 17.631}, "sites": [["Co", "1a", 0, 0, 0], ["Ni", "1c", 0.5, 0.5, 0], ["Ni", "2e", 0, 0.5, 0.5], ["Ni", "2h", 0.5, 0.5, 0.1991], ["Ni", "2h", 0.5, 0.5, 0.3996], ["Ni", "4i", 0, 0.5, 0.0978], ["Ni", "4i", 0, 0.5, 0.2992], ["Ge", "2g", 0, 0, 0.199], ["Ge", "2g", 0, 0, 0.3996]], "relaxed_in": "r²SCAN", "starting_structure": "a calculated one from the Alexandria database"}, "values": {"filled_shells": {"Co 3d": {"electrons_per_atom": 7.6, "centre_eV": -3.05, "lower_mark_eV": -5.0, "upper_mark_eV": -0.8}, "Ni 3d": {"electrons_per_atom": 8.9, "centre_eV": -2.14, "lower_mark_eV": -4.1, "upper_mark_eV": -0.7}, "Ge 4s": {"electrons_per_atom": 1.5, "centre_eV": -9.88, "lower_mark_eV": -11.8, "upper_mark_eV": -3.4}, "Ge 4p": {"electrons_per_atom": 3.1, "centre_eV": -5.02, "lower_mark_eV": -7.4, "upper_mark_eV": -2.3}}, "states_at_the_fermi_level_per_eV_per_atom": 0.54, "mean_states_per_eV_per_atom_in_ranges_from_the_fermi_level": {"−1.5 to 0 eV": 1.82, "−0.3 to 0 eV": 0.74, "0 to 0.3 eV": 0.49, "0 to 1.5 eV": 0.53}, "shares_at_the_fermi_level_percent": {"Ni 3d": 87, "Co 3d": 5, "Ge 4p": 3, "the rest": 3}, "states_at_the_fermi_level_per_eV_per_atom_of_its_element": {"Co 3d": 0.59, "Ni 3d": 0.63, "Ge 4s": 0.013, "Ge 4p": 0.091}}, "ground_state": {"method": "r²SCAN", "program": "our DFT code", "energy_above_hull_meV_per_atom": 13, "magnetic_order": "ferromagnetic", "kind_of_order_is_decided_in_this_method": false}, "notes_on_the_results": {"notes": ["Within 1.5 eV of the Fermi level the density of states, per eV and atom and averaged over about 0.1 eV, is highest (3.10) at −1.35 eV. It stays above half of that from −1.83 to −0.73 eV, which reaches beyond those 1.5 eV. Within 1.5 eV of the Fermi level it is lowest (0.33) at +1.45 eV.", "The remaining notes are on the crystal's structure and ground state.", "The magnetic order is undecided, since the lowest states are too close to rank with confidence."]}, "run_times": {"this_property": ["Our DFT code, r²SCAN single point with density of states (20 atoms, 300 k-points, 1,444-point k-mesh for the density of states, spin-polarised): 4.6 min on 16 vCPUs (Intel Xeon)."]}}